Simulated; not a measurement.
{"formula": "Tl3AsSe3", "space_group": "R3m", "property": "an insulator's gap by GW with its levels iterated, and r²SCAN's screening held", "method": {"name": "evGW₀, starting from the crystal as relaxed in r²SCAN+rVV10", "program": "VASP 6.6.1; our DFT code", "as_run": ["evGW₀, by VASP on top of our DFT code's G₀W₀, on the structure that r²SCAN+rVV10 relaxed in our DFT code, without spin–orbit coupling or phonons. The levels in G are iterated, while the orbitals and the screening stay r²SCAN's."], "by_quantity": ["band gap, least direct gap: evGW₀"], "in_general": "The quasiparticle levels are put back into the Green's function until they reproduce themselves, while the orbitals and the screening stay r²SCAN's. That suits s and p semiconductors, and fails where r²SCAN's bands are poor. Spin–orbit coupling and phonons are left out. On nine simple solids it missed measured gaps, with phonons' effect removed, by 0.1 eV on average and 0.4 at worst. Our DFT code calculates the first step and VASP the further cycles. Our own scripts extrapolate the first step in plane waves and k-points, add the cycles' change, and interpolate onto denser bands."}, "notes": ["evGW₀, by VASP on top of our DFT code's G₀W₀, on the structure that r²SCAN+rVV10 relaxed in our DFT code, without spin–orbit coupling or phonons. The levels in G are iterated, while the orbitals and the screening stay r²SCAN's.", "Spin–orbit coupling on Tl can narrow the gap by tenths of an eV or more where its p or d states form a band edge, above all a degenerate one."], "structure": {"cell": {"a": 9.901, "c": 7.114}, "sites": [["Tl", "9b", 0.1288, 0.8712, 0], ["As", "3a", 0, 0, 0.5906], ["Se", "9b", 0.1257, 0.8743, 0.4428]], "relaxed_in": "r²SCAN+rVV10", "starting_structure": "a calculated one from the Materials Project"}, "values": {"band_gap_by_evGW₀_in_eV": 1.41, "least_direct_gap_by_evGW₀_in_eV": 1.41}, "notes_on_the_results": {"notes": ["Band gap by evGW₀: 1.41 eV, direct, at the zone-boundary point k = (0, 1, 0.5). Here k is in the reciprocal axes of the conventional cell.", "Between the two edge states r²SCAN gives a gap of 0.79 eV, one step of GW from it gives 1.34 and evGW₀ gives 1.41.", "One step keeps only the share Z of the correction, 0.76 at the top and 0.79 at the bottom, and iterating the levels restores part of the rest.", "Convergence: the first step is our DFT code's, extrapolated in its k-mesh and basis, with a remainder that is fitted to higher cutoffs in small cells. What the cycles add to it is VASP's, on 16 k-points with the screening cut off at 100 eV. The numerical error is about ±0.09 eV, its largest part from the first step's extrapolations."], "on_the_method": {"caveats": ["The numerical error is about ±0.09 eV, its largest part from the first step's extrapolations."], "uncertainty_of_the_calculation": {"band gap": "0.09 eV"}}}, "run_times": {"this_calculation": ["Our DFT code, G₀W₀@r²SCAN quasiparticle energies with their ground state, 4 runs (7 atoms): from 36 s (4 k-points, 508 bands, 100 eV screening cutoff) to 5.3 min (4 k-points, 1,032 bands, 165 eV screening cutoff) on 4 vCPUs (Intel Xeon), summing to 13 min.", "Our DFT code, G₀W₀@r²SCAN quasiparticle energies with their ground state, 2 runs (7 atoms): 5.4 min (4 k-points, 1,980 bands, 260 eV screening cutoff) and 8.9 min (4×4×4 k-mesh, 508 bands, 100 eV screening cutoff) on 16 vCPUs.", "Our DFT code, r²SCAN+rVV10 single point with band energies (7 atoms, 5×5×5 k-mesh, bands at 13 k-points): 13 s on 4 vCPUs (Intel Xeon)."]}}